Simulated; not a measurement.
{"formula": "K2Mn3(HPO3)4", "space_group": "R-3m", "property": "lattice thermal conductivity", "of": {"temperature_K": 300}, "method": {"name": "the phonons' Boltzmann equation with three-phonon, four-phonon and isotope scattering but none by spins, and wave-like tunnelling between branches, on forces from r²SCAN+U", "program": "The DFT code, phono3py 4.13 and FourPhonon 1.3, with our own scripts for the force constants", "known_error": "In our test of r²SCAN near 300 K on 44 crystals that are bonded in three dimensions, it lay typically 13% above single crystals' measured values and 50% above polycrystals', and one in ten was off by a factor of 2. None of those was a metal or a magnet, or held hydrogen."}, "notes": ["The conductivity is a mean over directions, for the perfect lattice as it is at 0 K, whether or not that survives to this temperature.", "The force constants were fitted to the forces in 28 randomly displaced supercells, with Born charges found by perturbation theory with PBEsol+U, on the crystal as relaxed in that, with a U of 3.9 eV on Mn.", "The strongest bonds set the cubic forces' share, which says little of a loosely held atom.", "The carriers' medians are weighted by the heat that each mode carries, and that of the free path needn't be the product of the other two. These medians follow whichever modes still carry the heat, so more scattering can raise them.", "Branches are counted from the lowest at each wavevector.", "The phonons' mesh has 243 wavevectors, and a listed mode's share of the heat is that of all its equivalent wavevectors together. The modes nearest Γ also stand for the longer waves that the mesh misses, so their shares, and those of the lowest frequencies, depend on the mesh. The four-phonon rates are sampled at random, so the lifetime and share of a mode that is scattered mostly that way can be far off.", "Tunnelling between branches is in the conductivity, and is left out of the shares of the heat and of the medians.", "Hydrogen's zero-point motion is large, and its effect on the force constants is left out. In our test, r²SCAN gave LiH 1.5 times its measured conductivity, and NaH 3 times a pressed pellet's.", "An element's sites are numbered in the order in which the structure lists them.", "The heat capacity and the diffusivity too are the vibrations' alone.", "Wavevectors q are in the reciprocal axes of the conventional cell.", "The remaining notes are on the crystal's structure and ground state.", "In our tests on oxides of divalent Mn or Ni, the gap in r²SCAN with a U was mostly too narrow, by up to 1.8 eV.", "r²SCAN+U can choose the wrong magnetic order, or give one to a crystal that really has none."], "values": {"conductivity_W_per_m_K": 2.6, "conductivity_by_axis_W_per_m_K": {"a": 2.9, "b": 2.9, "c": 2.1}, "isotopically_pure_conductivity_W_per_m_K": 2.7, "conductivity_in_100_nm_grains_W_per_m_K": 2.3, "conductivity_by_axis_within_one_100_nm_grain_W_per_m_K": {"a": 2.6, "b": 2.6, "c": 1.7}, "frequency_below_which_heat_is_carried_in_100_nm_grains_cm-1": {"50%": 74, "90%": 169}, "percent_of_heat_by_the_lowest_three_branches_in_100_nm_grains": 47, "lattice_thermal_diffusivity_mm2_per_s": 1.2, "isochoric_heat_capacity_MJ_per_m3_K": 2.17, "heat_carriers": {"median_free_path_nm": 11, "median_speed_km_per_s": 2.9, "median_lifetime_ps": 3.3, "percent_of_heat_capacity_that_carries_half_the_heat": 1.4}, "frequency_below_which_heat_is_carried_cm-1": {"50%": 65, "90%": 156}, "percent_of_heat_by_frequency_cm-1": {"0 to 25": 4, "25 to 50": 25, "50 to 75": 29, "75 to 100": 17, "100 to 125": 10, "125 to 150": 4, "150 to 175": 4, "175 to 200": 2, "200 to 225": 1, "over 225": 4}, "percent_of_heat_by_branch": {"1": 18, "2": 22, "3": 11, "4": 7, "5": 11, "6": 4, "7 to 75": 26}, "modes_that_carry_the_most_heat": [{"branch": 3, "at": "q = (1/9, 0, 0)", "equivalent_wavevectors": 6, "frequency_cm-1": 56, "speed_km_per_s": 6.8, "lifetime_ps": 5.8, "percent_of_heat": 6.6}, {"branch": 2, "at": "q = (0, 1/9, 1)", "equivalent_wavevectors": 6, "frequency_cm-1": 40, "speed_km_per_s": 3.0, "lifetime_ps": 22, "percent_of_heat": 5.4}, {"branch": 2, "at": "q = (1/9, 0, 0)", "equivalent_wavevectors": 6, "frequency_cm-1": 29, "speed_km_per_s": 3.4, "lifetime_ps": 15, "percent_of_heat": 4.3}, {"branch": 2, "at": "q = (1/9, 0, 1)", "equivalent_wavevectors": 6, "frequency_cm-1": 40, "speed_km_per_s": 3.1, "lifetime_ps": 16, "percent_of_heat": 4.0}, {"branch": 5, "at": "q = (0, 0, 1)", "equivalent_wavevectors": 2, "frequency_cm-1": 46, "speed_km_per_s": 4.5, "lifetime_ps": 13, "percent_of_heat": 3.3}, {"branch": 1, "at": "q = (1/9, 0, 0)", "equivalent_wavevectors": 6, "frequency_cm-1": 18, "speed_km_per_s": 2.4, "lifetime_ps": 17, "percent_of_heat": 2.5}, {"branch": 1, "at": "q = (1/9, 1/9, 1)", "equivalent_wavevectors": 12, "frequency_cm-1": 48, "speed_km_per_s": 2.9, "lifetime_ps": 6.8, "percent_of_heat": 2.4}, {"branch": 5, "at": "q = (1/9, 0, 1)", "equivalent_wavevectors": 6, "frequency_cm-1": 65, "speed_km_per_s": 5.2, "lifetime_ps": 3.1, "percent_of_heat": 2.3}], "heat_capacity_weighted_anharmonic_linewidth_percent_of_frequency": 3.7, "cubic_forces_at_classical_thermal_displacements_percent_of_harmonic": 15, "four_phonon_percent_of_heat_carrying_phonons_scattering": 17, "tunnelling_percent_of_conductivity": 19}, "structure": {"cell": {"a": 5.452, "c": 35.162}, "sites": [["K", "6c", 0, 0, 0.1868], ["Mn", "3a", 0, 0, 0], ["Mn", "6c", 0, 0, 0.0847], ["H", "6c", 0, 0, 0.3438], ["H", "6c", 0, 0, 0.4019], ["P", "6c", 0, 0, 0.304], ["P", "6c", 0, 0, 0.4417], ["O", "18h", 0.1547, 0.8453, 0.5455], ["O", "18h", 0.1564, 0.8436, 0.7077]], "relaxed_in": "r²SCAN+U (U = 1.7 eV on Mn)", "starting_structure": "a measured one from the Crystallography Open Database"}, "ground_state": {"method": "r²SCAN+U", "program": "dft", "energy_above_hull_meV_per_atom": 0, "magnetic_order": "antiferromagnetic"}, "notes_on_the_results": {"notes": ["The forces are those of the antiferromagnetic state that was calculated, at 0 K. Its spins then have less symmetry than the crystal, so the fit averages the force constants over their domains, and misses the harmonic forces by 0.4%. Heat that the spins carry is left out, and so is their scattering of phonons. That scattering would lower the lattice's part, above all where the spins are disordered. In our test at 300 K, MnF₂, MnO and MnTe, and NiO and Fe₂O₃ with a U, came out at 0.7 to 1.4 times their measured conductivities, but Cr₂O₃ at 3.4 times.", "The conductivity would be 21% higher without four-phonon scattering, and 1% lower in the relaxation-time approximation.", "Our own correction for the longest sound waves, which phono3py's mesh samples poorly, gives 12% of the conductivity.", "The grains' walls are taken to scatter every phonon. The conductivity in grains includes 0.50 W/(m K) of tunnelling, which was calculated again with the walls' scattering added to the modes' widths. The values by axis within one grain include tunnelling.", "Tunnelling isn't calculated again for the mean values without four-phonon scattering and with one isotope of each element, but is held at 0.50 W/(m K).", "By the fitted force constants, the lowest optical mode at Γ is 60 cm⁻¹, moving the atoms mostly perpendicular to c, with 36% of its kinetic energy on Mn (30% on Mn1), 31% on O (21% on O2), 18% on P (11% on P1) and 15% on K; and the lowest mode of the waves that double the cell, at q = (0, 0, 3/2), is 32 cm⁻¹, moving the atoms mostly perpendicular to c, with 29% of its kinetic energy on O (27% on O1), 26% on Mn (26% on Mn2), 25% on K and 19% on P (17% on P2). Under 40 cm⁻¹ the fit can be off by tens of cm⁻¹, and can hide a weak instability. A mode can be low because its atoms are heavy, so these shares needn't show which atom is held most loosely.", "A separate calculation of its harmonic spectrum, by frozen waves, found no imaginary mode at its own wavevectors."]}, "run_times": {"this_property": ["Drawing of randomly displaced supercells: 4 s on 4 vCPUs (AMD EPYC).", "r²SCAN+U single point, 32 runs (spin-polarised): from 26 s (200 atoms, 2 k-points) to 2.3 min (250 atoms, 4 k-points) on 16 vCPUs (AMD EPYC), summing to 30 min.", "PBEsol+U single point, 2 runs (50 atoms, spin-polarised): 13 s (18 k-points) and 19 s (60 k-points) on 16 vCPUs (AMD EPYC).", "PBEsol+U relaxation (50 atoms, 18 k-points, spin-polarised, 6 steps): 18 s on 16 vCPUs (AMD EPYC).", "PBEsol+U single point with band energies, 2 runs (50 atoms, 60 k-points, spin-polarised): 36 s (bands at 21 k-points) and 56 s (bands at 55 k-points) on 16 vCPUs (AMD EPYC).", "PBEsol+U DFPT permittivity and Born charges with their ground state (50 atoms, 18 k-points, further k-points of its own for the field's response, spin-polarised): 68 s on 16 vCPUs (AMD EPYC).", "phono3py and FourPhonon, phonon Boltzmann transport with three-phonon scattering and randomly sampled four-phonon processes, after a fit of force constants to given forces (25 atoms, 243 three-phonon q-points): 5.2 min on 16 vCPUs (AMD EPYC).", "Together these used 10 vCPU-hours."]}}